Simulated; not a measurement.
{"formula": "LaYAu2Si2", "space_group": "P-3m1", "property": "orbital make-up of the electronic states", "method": {"name": "r²SCAN, with Löwdin's projections of the states", "program": "our DFT code", "known_error": "In our tests on 61 crystals, our DFT code and VASP agreed within 0.05 eV on a centre and 1 point on a share nine times in ten, but another choice of orbitals often changes a share by 10 to 60% of itself, and typically moves a centre by 0.1 eV, or by 0.3 for an early metal's d and 0.7 for a metal's p."}, "notes": ["Our DFT code projects the states on free atoms' orbitals, made orthogonal by Löwdin's method, and our own script averages over energy, so counts and shares are approximate.", "A shell's centre is the mean energy of the middle 80% of its filled states, over all its element's atoms, and its marks are the means around their 10% and 90% points. Its count includes its share of the bonds, so a formally empty shell has one too.", "Energies are from the Fermi level, and states are counted down to −12 eV, or −17 for La 5d, Y 4d and Si 3p. A shell may have gaps between its marks, so its centre is a mean and needn't be a level. Weight in a distant band can pull a mark far out, and the centre too.", "Densities of states are of both spins, and are converged to about 5%, except beside narrow peaks and in dips. Those at the Fermi level are averaged over about 0.1 eV, so beside a steep edge they take in its tail.", "The rest of the states lies in shells that aren't named, such as most elements' outer s, or in no orbital, as between the atoms. Most metals' empty p shells aren't projected on, so their neighbours' counts and shares take in part of that weight.", "The d shells of La and Y are wide enough to take in part of the neighbours' states, so their weight in the filled states and at the Fermi level can be too high.", "The f shell of La is empty in the free atom, so its count is mixed in from other states, and its weight in the filled states and at the Fermi level depends much on the projection.", "These states are calculated without spin–orbit coupling, which would split Au 5d."], "values": {"filled_shells": {"La 5d": {"electrons_per_atom": 2.1, "centre_eV": -2.66, "lower_mark_eV": -7.4, "upper_mark_eV": -0.5}, "La 4f": {"electrons_per_atom": 0.2, "centre_eV": -1.94, "lower_mark_eV": -5.8, "upper_mark_eV": -0.5}, "Y 4d": {"electrons_per_atom": 2.0, "centre_eV": -2.97, "lower_mark_eV": -7.5, "upper_mark_eV": -0.6}, "Au 5d": {"electrons_per_atom": 9.5, "centre_eV": -5.57, "lower_mark_eV": -6.6, "upper_mark_eV": -4.2}, "Si 3p": {"electrons_per_atom": 3.3, "centre_eV": -2.75, "lower_mark_eV": -6.3, "upper_mark_eV": -0.7}}, "states_at_the_fermi_level_per_eV_per_atom": 0.36, "mean_states_per_eV_per_atom_in_ranges_from_the_fermi_level": {"−1.5 to 0 eV": 0.57, "−0.3 to 0 eV": 0.22, "0 to 0.3 eV": 0.55, "0 to 1.5 eV": 0.43}, "shares_at_the_fermi_level_percent": {"La 5d": 38, "Y 4d": 25, "Si 3p": 16, "Au 5d": 4, "La 4f": 2, "the rest": 16}, "states_at_the_fermi_level_per_eV_per_atom_of_its_element": {"La 5d": 0.82, "La 4f": 0.042, "Y 4d": 0.53, "Au 5d": 0.048, "Si 3p": 0.17}}, "structure": {"cell": {"a": 4.317, "c": 8.164}, "sites": [["La", "1a", 0, 0, 0], ["Y", "1b", 0, 0, 0.5], ["Au", "2d", "1/3", "2/3", 0.2717], ["Si", "2d", "1/3", "2/3", 0.7428]], "relaxed_in": "r²SCAN", "starting_structure": "a calculated one from the Open Quantum Materials Database"}, "ground_state": {"method": "r²SCAN", "program": "our DFT code", "energy_above_hull_meV_per_atom": 0, "magnetic_order": "none"}, "notes_on_the_results": {"notes": ["Within 1.5 eV of the Fermi level the density of states, per eV and atom and averaged over about 0.1 eV, is highest (0.90) at −0.90 eV. It stays above half of that from −1.53 to −0.53 eV, which reaches beyond those 1.5 eV. Within 1.5 eV of the Fermi level it is lowest (0.15) at the upper end of that range."]}, "run_times": {"this_property": ["Our DFT code, r²SCAN single point with density of states (6 atoms, 500 k-points, 2,592-point k-mesh for the density of states): 11 s on 16 vCPUs (AMD EPYC)."]}}